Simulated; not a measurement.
{"formula": "LuBiO4", "space_group": "P2_1/c", "property": "electric field gradients and quadrupole couplings", "method": {"name": "r²SCAN", "program": "dft", "known_error": "In our tests on 74 crystals, 83 quadrupole couplings of various elements lay typically 10% from the measured ones, and within 25% four times in five, though small ones can be far off."}, "notes": ["The gradients are for atoms at rest. Vzz is the tensor's principal value of largest size. A coupling is the size of eQVzz/h, for the isotope's tabulated quadrupole moment Q (Stone, IAEA, INDC(NDS)-0833, 2021, and for Bi arXiv:2503.19488). A site's number counts its element's sites in the structure's order. The gradients are calculated with harder PAW data than usual, which can change the gradients at elements other than Bi by about a tenth.", "Spin–orbit coupling is left out, which can move the gradients at and beside Lu and Bi. In our tests it moved some heavy elements' by next to nothing, and Bi's in Bi₂Se₃ by over half.", "The remaining notes are on the crystal's structure and ground state.", "The gap in r²SCAN is typically 20 to 30% too narrow, by our tests."], "caution": "Some of these results are doubtful; see the notes after them.", "values": {"sites": {"Lu": {"Vzz_1e21_V_per_m2": -13.5, "asymmetry": 0.82, "isotope": "175Lu", "quadrupole_coupling_size_MHz": 1141, "highest_NQR_line_MHz": 227}, "Bi": {"Vzz_1e21_V_per_m2": 13.3, "asymmetry": 0.38, "Vzz_axis": "at 86° to its shortest bond (to O)", "isotope": "209Bi", "quadrupole_coupling_size_MHz": 136, "highest_NQR_line_MHz": 22.4}, "O1": {"Vzz_1e21_V_per_m2": 8.15, "asymmetry": 0.11, "isotope": "17O", "quadrupole_coupling_size_MHz": 5.05, "highest_NQR_line_MHz": 1.51}, "O2": {"Vzz_1e21_V_per_m2": 10.4, "asymmetry": 0.09, "isotope": "17O", "quadrupole_coupling_size_MHz": 6.45, "highest_NQR_line_MHz": 1.93}, "O3": {"Vzz_1e21_V_per_m2": 10.3, "asymmetry": 0.88, "isotope": "17O", "quadrupole_coupling_size_MHz": 6.38, "highest_NQR_line_MHz": 1.72}, "O4": {"Vzz_1e21_V_per_m2": -11.9, "asymmetry": 0.96, "isotope": "17O", "quadrupole_coupling_size_MHz": 7.38, "highest_NQR_line_MHz": 1.96}}}, "structure": {"cell": {"a": 7.676, "b": 5.371, "c": 7.655, "beta": 96.28}, "sites": [["Lu", "4e", 0.1364, 0.2327, 0.3794], ["Bi", "4e", 0.338, 0.7309, 0.1768], ["O", "4e", 0.1036, 0.5154, 0.1702], ["O", "4e", 0.1672, 0.0179, 0.108], ["O", "4e", 0.3272, 0.5855, 0.9235], ["O", "4e", 0.4165, 0.0971, 0.8222]], "relaxed_in": "r²SCAN", "starting_structure": "a guess, made by putting other elements into another crystal's structure, and relaxing or resizing it with learned potentials"}, "ground_state": {"method": "r²SCAN", "program": "dft", "energy_above_hull_meV_per_atom": 0, "magnetic_order": "none"}, "notes_on_the_results": {"notes": ["By Löwdin's projections, Bi's p orbital along the axis of Vzz holds 0.54 electrons, and the two across it 0.55 each on average. These counts move charge from anions to cations, so they compare only between sites with like neighbours, and to about 0.03 electron. In our tests an imbalance of under 0.2 electron followed the gradient poorly.", "Where the asymmetry is near 1, Vzz's sign and axis say little."]}, "run_times": {"this_property": ["r²SCAN single point with electric field gradients (24 atoms, 120 k-points, 800 eV cutoff): 44 s on 16 vCPUs (AMD EPYC).", "r²SCAN single point (24 atoms, 120 k-points): 19 s on 16 vCPUs (AMD EPYC).", "Together these used 17 vCPU-minutes."]}}